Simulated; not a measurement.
{"series": "Guests making the same hops into vacancies of amorphous W₃₆Si₁₄N₅₀, in which only the guest changes", "guest": "Ge", "host": "amorphous W₃₆Si₁₄N₅₀", "what": "One Ge atom on a site of W, hopping into a vacancy of that site's element beside it. A real glass needn't diffuse by vacancies, which can close up, above all when it's warm.", "method": "Plane-wave PAW DFT in our DFT code, in neutral cells at the host's own lattice, with a Gaussian smearing of 0.1 eV and no vibrational terms. r²SCAN relaxed the atoms to about 0.025 eV/Å, and ran climbing-image elastic bands to 0.06, at the one k-point (¼, ¼, ¼) and without the program's default test that a top has only one unstable direction. Its energies are single points with a search for lower electronic states, on a shifted 2×2×2 mesh, with a smooth cutoff centred on 510 eV, and are extrapolated to no smearing. PBEsol and RPBE have the same structures, scaled to the host's volume in that functional, with no relaxation or search of their own, so a very low barrier can come out negative. They start from r²SCAN's state, or for a foreign guest from V to Ni afresh, with a moment on it.", "search": "The learned potential PET-MAD-S 1.6 tried 24 random vacancies, each with up to three of its nearest like atoms. 24 stayed open at both ends of a hop with a barrier, and each took its easiest such hop. r²SCAN ran 12 of them for the host's own atom, and these are among those that it confirmed. So they aren't a fair sample of all its sites, and probably favour that atom over a guest. A guest starts from that atom's band. The potential also relaxed three bowed paths for it, and r²SCAN ran the lowest that went another way, if that was about as low. Other neighbours' hops, and the vacancy's way back round the guest, weren't tried.", "definitions": "The substitution energy is that of exchanging a host atom for the guest, with both elements as reservoirs. It and the binding count from any lower state to which the host relaxed once its atom was put back (host_settled_by_eV). A vacancy's formation energy is against its own element too. The binding is positive where the guest makes the vacancy cheaper to form. The barrier is the path's top over its start. The activation over the host's own atom is the guest's barrier, less that atom's on the same hop and less the binding. An element's reference is its crystal, relaxed in each functional: diamond-type Ge; body-centred cubic W. A rate is (kT/h) exp(−barrier/kT), with that prefactor assumed, for a guest that is already at the start. It ignores the hop back, and so is no rate of diffusion. Neighbours lie within 0.45 Å of the sum of the two covalent radii. Charges and volumes are Bader's, and are null where the program warned of unstable basins at or beside the guest, and for Be, whose charges proved erratic. Moments are Hirshfeld's, and in a host that is otherwise no magnet a small one on the cell alone may be an artefact. atoms_near lists those within 3.6 Å of the guest, by their x, y and z from it in Å. band is at the one k-point, and gives each image's distance of the guest from its start in Å, and its energy in eV. Of the other bands, an unfinished one was usually stopped as too high, so its top is no saddle, and one to no well ends under 0.05 eV below its top. band's_warnings are the program's own codes. estimated_change_at_a_relaxed_volume_eV comes from the pressures and the bulk modulus, and isn't included in any value.", "lab_check": "This sort of host hasn't been checked. In metallic glasses, changes between guests in the main method's mean activation over the host's own atom missed those in measured activation energies of diffusion by 105% of their size.", "known_errors": "Sites differ, and one guest's barriers in one host scatter by a median 60% of their mean. A missed path leaves a barrier too high. Twice as many bowed paths from another seed moved 48 barriers by a mean of 0.000 eV (0.0% of their mean size). Going from the one k-point to the mesh moved 1309 barriers of voids and vacancies by a mean of 0.05 eV (5% of their mean size), and a 3×3×3 mesh then moved 16 voids' barriers by a mean of 0.02 eV (1% of their mean size). VASP's r²SCAN, on the same structures, differed from 23 barriers by a mean of 0.005 eV (0.5% of their mean size). The test of a top's order left 13 voids' barriers unchanged, 12 of them in metallic glasses. Three more, in trial cells of nitrides, gave no comparison, as the repeat found a lower start. No larger cell was tried.", "the_host": {"cells": "3 periodic cells with no surface, chosen from four or five for a low energy and no strong Bragg peak, though so small a cell can be partly ordered or demixed. Learned potentials quenched them from the melt (NEP89, under 1 GPa, at about 100 K/ps; PET-MAD-S 1.6 at about 200 K/ps), with springs to keep hot anions from pairing. The learned PET-MAD-S 1.6 annealed each briefly and kept whichever of 410 or more local disturbances, swaps of unlike atoms among them, lowered it, and r²SCAN relaxed it to about zero stress. Such a glass can still settle further, and a deposited film can be more porous, less pure or crystalline.", "atoms_in_a_cell": {"N": 56, "Si": 16, "W": 40}, "in_r²SCAN_without_spin": {"density_g_cm3": 10.64, "one_cell's_rough_bulk_modulus_GPa": 210, "states_at_the_Fermi_level_per_eV_and_atom": 0.23}}, "over_the_hops": {"on_W_sites": {"substitution_energy_eV": {"count": 4, "mean": {"r²SCAN": 1.05, "PBEsol": 0.93, "RPBE": 0.93}, "r²SCAN's_range": [0.77, 1.43], "r²SCAN's_standard_error": 0.14, "methods'_agreement_beyond_0.05_eV": {"on_each_member's_sign": {"agree": 4, "disagree": 0}, "on_each_pair's_order": {"agree": 6, "disagree": 0}}}, "barrier_eV": {"count": 4, "mean": {"PBEsol": 0.65, "RPBE": 0.65}, "r²SCAN's_range": [0.28, 1.12], "r²SCAN's_standard_error": 0.21, "methods'_agreement_beyond_0.05_eV": {"on_each_member's_sign": {"agree": 4, "disagree": 0}, "on_each_pair's_order": {"agree": 5, "disagree": 1}}}, "activation_over_the_host's_own_atom_eV": {"count": 1, "mean": {"r²SCAN": -1.17, "PBEsol": -1.2, "RPBE": -0.96}, "methods'_agreement_beyond_0.05_eV": {"on_each_member's_sign": {"agree": 1, "disagree": 0}}}}}, "hops": [{"hop": 1, "cell": 1, "between_sites_of": "W", "no_binding": "The guest's places with and without the vacancy are 1.0 Å apart, so the difference between two sites might count as binding.", "doubts": ["Some of these results are doubtful; see the notes after them."], "barrier_eV": {"r²SCAN": 0.28, "PBEsol": 0.23, "RPBE": 0.41}, "end_over_start_eV": {"r²SCAN": 0.24, "PBEsol": 0.19, "RPBE": 0.4}, "substitution_energy_eV": {"r²SCAN": 0.89, "PBEsol": 0.77, "RPBE": 0.79}, "log10_of_the_hop's_rate_per_s": {"100 °C": {"r²SCAN": 9.2, "PBEsol": 9.8, "RPBE": 7.3, "spread": 2.5}, "400 °C": {"r²SCAN": 11.1, "PBEsol": 11.4, "RPBE": 10.1, "spread": 1.3}}, "in_r²SCAN": {"with_no_vacancy": {"distance_from_the_site_Å": 0.2, "neighbours": {"N": {"count": 2, "shortest_Å": 2.01, "mean_Å": 2.01}, "W": {"count": 4, "shortest_Å": 2.56, "mean_Å": 2.73}}, "charge_e": 0.71, "volume_Å³": 14.0, "moment_μB": 0.0, "cell's_moment_μB": 0.4}, "at_the_start": {"neighbours": {"Si": {"count": 2, "shortest_Å": 2.47, "mean_Å": 2.58}, "W": {"count": 3, "shortest_Å": 2.69, "mean_Å": 2.93}}, "charge_e": 0.11, "volume_Å³": 20.0, "moment_μB": 0.0, "atoms_near": "Si 0.66 1.59 1.78; N -0.79 -2.47 0.40; Si 0.74 -0.90 -2.42; W -2.38 -1.19 0.36; W 2.44 -1.37 -0.70; N 1.23 1.77 -2.06; Si 2.53 1.12 -1.15; N 0.80 2.88 0.79; W -2.08 0.98 2.26; N 2.68 -1.45 1.26; W 0.69 -3.14 -0.81; N -2.22 -1.71 -1.78; N -3.36 0.38 -0.28; N -2.09 2.50 0.97; N -2.30 -1.01 2.37; N 1.85 0.86 2.80; W -1.45 0.04 -3.15"}, "at_the_top": {"neighbours": {"N": {"count": 1, "shortest_Å": 2.06, "mean_Å": 2.06}, "Si": {"count": 1, "shortest_Å": 2.39, "mean_Å": 2.39}, "W": {"count": 2, "shortest_Å": 2.71, "mean_Å": 2.76}}, "charge_e": 0.57, "volume_Å³": 17.7, "moment_μB": 0.0, "atoms_near": "N -1.34 1.35 0.79; N 1.42 1.72 0.78; Si 1.25 0.56 1.96; W -1.43 -0.10 2.30; W -1.75 -2.18 0.32; N -1.78 0.85 -2.01; N 1.86 0.74 -2.02; N -2.86 -0.66 -0.32; W -2.96 1.36 -0.37; Si 3.12 0.02 -1.08; N 0.08 1.00 3.22; Si 1.40 -1.97 -2.38; W -0.82 -1.05 -3.13; N -0.14 -3.46 0.38; N -1.65 -2.08 2.37; N -1.58 -2.70 -1.74"}, "moving_most_across_the_top": "the guest", "at_the_end": {"neighbours": {"N": {"count": 2, "shortest_Å": 2.04, "mean_Å": 2.05}, "Si": {"count": 1, "shortest_Å": 2.42, "mean_Å": 2.42}, "W": {"count": 3, "shortest_Å": 2.81, "mean_Å": 3.01}}, "charge_e": 0.84, "volume_Å³": 16.4, "moment_μB": 0.0}, "jump_Å": 1.44, "neighbours_left_behind": 2, "other_atoms_that_moved_over_1_Å": [], "band": [[0.0, 0.0], [0.1, 0.05], [0.4, 0.14], [0.8, 0.26], [1.1, 0.28], [1.2, 0.34], [1.4, 0.3]], "other_bands'_tops_eV": ["0.38"], "moved_with_spin": false, "estimated_change_at_a_relaxed_volume_eV": {"barrier": 0.04}}, "notes_on_the_results": {"doubts": ["The end lies under 0.05 eV below the top, on the band or in the single points, so the guest may fall straight back."]}}, {"hop": 2, "cell": 1, "between_sites_of": "W", "doubts": ["Some of these results are doubtful; see the notes after them."], "barrier_eV": {"r²SCAN": 1.12, "PBEsol": 1.04, "RPBE": 0.96}, "end_over_start_eV": {"r²SCAN": 1.08, "PBEsol": 1.0, "RPBE": 0.93}, "substitution_energy_eV": {"r²SCAN": 1.43, "PBEsol": 1.41, "RPBE": 1.25}, "activation_over_the_host's_own_atom_eV": {"r²SCAN": -1.17, "PBEsol": -1.2, "RPBE": -0.96}, "log10_of_the_hop's_rate_per_s": {"100 °C": {"r²SCAN": -2.2, "PBEsol": -1.2, "RPBE": 0.0, "spread": 2.2}, "400 °C": {"r²SCAN": 4.8, "PBEsol": 5.3, "RPBE": 6.0, "spread": 1.2}}, "in_r²SCAN": {"with_no_vacancy": {"distance_from_the_site_Å": 0.4, "neighbours": {"N": {"count": 3, "shortest_Å": 1.95, "mean_Å": 2.04}, "W": {"count": 3, "shortest_Å": 2.75, "mean_Å": 2.9}}, "charge_e": 1.2, "volume_Å³": 12.5, "moment_μB": 0.0}, "at_the_start": {"neighbours": {"N": {"count": 3, "shortest_Å": 1.9, "mean_Å": 1.97}, "W": {"count": 4, "shortest_Å": 2.67, "mean_Å": 3.09}}, "charge_e": 1.38, "volume_Å³": 11.6, "moment_μB": 0.0, "cell's_moment_μB": 0.5, "atoms_near": "N -1.83 0.27 -0.43; N 0.27 -1.89 -0.40; N 0.41 1.21 -1.59; N 2.19 1.07 0.57; W 0.62 -0.33 2.57; N -1.44 0.01 2.27; N 2.07 -1.50 1.55; W 0.01 -2.22 -2.24; N -1.14 -0.74 -2.85; Si 3.04 0.56 -0.88; W -1.27 1.26 -2.72; W -2.97 0.81 1.09; W 0.73 -2.95 1.35; W -0.74 1.97 2.70; Si 1.92 2.73 0.91; W -2.80 -1.13 -1.78; N 0.62 2.90 1.98; Si 3.19 -0.11 1.60"}, "at_the_top": {"neighbours": {"N": {"count": 3, "shortest_Å": 1.84, "mean_Å": 2.0}, "W": {"count": 5, "shortest_Å": 2.6, "mean_Å": 2.9}}, "charge_e": 1.28, "volume_Å³": 12.1, "moment_μB": 0.0, "cell's_moment_μB": 0.5}, "moving_most_across_the_top": "the guest", "at_the_end": {"neighbours": {"N": {"count": 3, "shortest_Å": 1.85, "mean_Å": 1.93}, "W": {"count": 5, "shortest_Å": 2.59, "mean_Å": 2.91}}, "charge_e": 1.37, "volume_Å³": 11.5, "moment_μB": 0.0, "cell's_moment_μB": 0.5}, "jump_Å": 1.69, "neighbours_left_behind": 2, "other_atoms_that_moved_over_1_Å": [], "band": [[0.0, 0.0], [0.1, 0.05], [0.2, 0.23], [0.6, 0.37], [0.9, 0.52], [1.2, 0.82], [1.5, 1.09], [1.7, 1.06], [1.7, 1.03], [1.7, 1.05], [1.7, 1.05]], "band's_warnings": ["neb_end_point"], "moved_with_spin": false, "rise_in_the_cell's_pressure_from_start_to_top_GPa": 0.29, "estimated_change_at_a_relaxed_volume_eV": {"barrier": -0.01}}, "notes_on_the_results": {"doubts": ["The end lies under 0.05 eV below the top, on the band or in the single points, so the guest may fall straight back."]}}, {"hop": 3, "cell": 2, "between_sites_of": "W", "no_binding": "Beside the vacancy the guest led to an arrangement that is lower for the host's own atom too, and that gain would count as binding.", "doubts": ["Some of these results are doubtful; see the notes after them."], "barrier_eV": {"r²SCAN": 0.35, "PBEsol": 0.35, "RPBE": 0.34}, "end_over_start_eV": {"r²SCAN": -0.07, "PBEsol": 0.17, "RPBE": -0.01}, "substitution_energy_eV": {"r²SCAN": 1.1, "PBEsol": 0.96, "RPBE": 1.03}, "log10_of_the_hop's_rate_per_s": {"100 °C": {"r²SCAN": 8.1, "PBEsol": 8.2, "RPBE": 8.4, "spread": 0.3}, "400 °C": {"r²SCAN": 10.5, "PBEsol": 10.5, "RPBE": 10.6, "spread": 0.1}}, "host_settled_by_eV": {"r²SCAN": 0.34}, "in_r²SCAN": {"with_no_vacancy": {"distance_from_the_site_Å": 0.4, "neighbours": {"N": {"count": 3, "shortest_Å": 1.98, "mean_Å": 2.1}, "Si": {"count": 1, "shortest_Å": 2.51, "mean_Å": 2.51}, "W": {"count": 4, "shortest_Å": 2.7, "mean_Å": 2.84}}, "charge_e": null, "moment_μB": 0.0, "cell's_moment_μB": 0.6}, "at_the_start": {"neighbours": {"N": {"count": 2, "shortest_Å": 1.88, "mean_Å": 1.9}, "Si": {"count": 1, "shortest_Å": 2.7, "mean_Å": 2.7}, "W": {"count": 3, "shortest_Å": 2.57, "mean_Å": 2.99}}, "charge_e": 0.92, "volume_Å³": 14.9, "moment_μB": 0.0, "atoms_near": "N 1.47 -0.82 0.83; N -0.13 -1.28 -1.44; W -2.36 -0.01 1.01; N 0.24 1.15 -2.37; Si -1.18 2.33 0.69; Si 0.76 -0.48 -2.65; Si -1.80 -1.60 -1.62; N -2.27 -1.89 0.06; N 1.45 1.65 2.14; W 0.30 2.84 -1.38; W 2.93 -1.31 -0.46; W 2.92 0.24 1.89; N 2.46 -0.79 -2.36; N -2.60 -0.10 -2.38; W 1.68 -2.35 2.03; W 1.99 2.84 0.69"}, "at_the_top": {"neighbours": {"N": {"count": 2, "shortest_Å": 1.9, "mean_Å": 2.07}, "Si": {"count": 1, "shortest_Å": 2.53, "mean_Å": 2.53}, "W": {"count": 4, "shortest_Å": 2.67, "mean_Å": 2.94}}, "charge_e": 0.69, "volume_Å³": 15.6, "moment_μB": 0.0, "atoms_near": "N 1.28 -1.32 0.49; N 1.09 1.08 1.63; N -0.32 -1.67 -1.79; Si -1.49 2.03 0.23; W -2.57 -0.49 0.53; W 1.75 2.33 0.25; N -0.01 0.78 -2.85; W 0.06 2.40 -1.80; Si 0.51 -0.87 -2.99; W 2.78 -0.28 1.49; W 2.64 -1.76 -0.88; N -2.49 -2.30 -0.35; Si -1.96 -1.98 -2.03; N 2.12 2.27 -1.80"}, "moving_most_across_the_top": "the guest", "at_the_end": {"neighbours": {"N": {"count": 2, "shortest_Å": 1.91, "mean_Å": 1.94}, "W": {"count": 3, "shortest_Å": 2.56, "mean_Å": 2.72}}, "charge_e": 0.73, "volume_Å³": 16.6, "moment_μB": 0.0}, "jump_Å": 1.85, "neighbours_left_behind": 4, "other_atoms_that_moved_over_1_Å": [], "band": [[0.0, 0.0], [0.2, 0.06], [0.7, 0.35], [1.0, 0.25], [1.1, 0.24], [1.3, 0.19], [1.6, 0.12], [1.9, -0.06]], "other_bands'_tops_eV": ["0.35"], "moved_with_spin": false, "rise_in_the_cell's_pressure_from_start_to_top_GPa": -0.39, "estimated_change_at_a_relaxed_volume_eV": {"barrier": 0.02}}, "notes_on_the_results": {"doubts": ["The host settled by 0.3 eV around this guest, so its cell is no longer quite the one that other guests met."]}}, {"hop": 4, "cell": 3, "between_sites_of": "W", "no_binding": "Beside the vacancy the guest led to an arrangement that is lower for the host's own atom too, and that gain would count as binding.", "barrier_eV": {"r²SCAN": 0.94, "PBEsol": 0.97, "RPBE": 0.9}, "end_over_start_eV": {"r²SCAN": 0.83, "PBEsol": 1.07, "RPBE": 0.85}, "substitution_energy_eV": {"r²SCAN": 0.77, "RPBE": 0.65}, "log10_of_the_hop's_rate_per_s": {"100 °C": {"r²SCAN": 0.2, "PBEsol": -0.2, "RPBE": 0.8, "spread": 1.0}, "400 °C": {"r²SCAN": 6.1, "PBEsol": 5.9, "RPBE": 6.4, "spread": 0.5}}, "host_settled_by_eV": {"r²SCAN": 0.08}, "in_r²SCAN": {"with_no_vacancy": {"distance_from_the_site_Å": 0.4, "neighbours": {"N": {"count": 1, "shortest_Å": 1.92, "mean_Å": 1.92}, "Si": {"count": 1, "shortest_Å": 2.66, "mean_Å": 2.66}, "W": {"count": 5, "shortest_Å": 2.51, "mean_Å": 2.77}}, "charge_e": 0.4, "volume_Å³": 14.6, "moment_μB": 0.0}, "at_the_start": {"neighbours": {"N": {"count": 3, "shortest_Å": 1.87, "mean_Å": 1.89}, "W": {"count": 4, "shortest_Å": 2.86, "mean_Å": 3.01}}, "charge_e": 1.42, "volume_Å³": 11.3, "moment_μB": 0.0, "cell's_moment_μB": 0.0, "atoms_near": "N 1.64 -0.89 0.15; N 0.36 1.76 0.56; N -0.06 0.14 -1.92; N 0.09 -1.62 2.03; W -2.06 0.69 -1.86; W -1.45 -0.40 2.47; Si -1.10 2.64 0.58; Si -1.00 -2.82 0.19; W -2.85 -1.19 -0.12; Si 0.90 -0.98 -2.81; W 1.34 -2.73 0.91; Si 1.86 2.53 0.70; Si 3.04 -0.88 -0.85; N -2.23 1.79 1.64"}, "at_the_top": {"neighbours": {"N": {"count": 2, "shortest_Å": 1.84, "mean_Å": 1.84}, "Si": {"count": 1, "shortest_Å": 2.71, "mean_Å": 2.71}, "W": {"count": 3, "shortest_Å": 2.65, "mean_Å": 3.03}}, "charge_e": 1.28, "volume_Å³": 13.3, "moment_μB": 0.0, "atoms_near": "N -0.42 1.57 -0.88; N 0.93 -1.16 -1.10; N 2.09 1.24 0.05; N -1.14 -2.30 0.13; W -2.36 -0.68 1.01; Si 1.05 2.38 -0.77; N 1.25 -0.82 2.38; Si -1.93 2.31 -0.88; W -0.37 0.10 3.19; W 0.62 -3.11 -0.66; Si 2.17 -1.17 -2.29; N -3.04 1.43 0.20; N -2.13 0.88 2.50; N -1.53 -1.44 2.71; N -0.95 -0.16 -3.42"}, "moving_most_across_the_top": "the guest", "at_the_end": {"neighbours": {"N": {"count": 3, "shortest_Å": 1.86, "mean_Å": 1.93}, "Si": {"count": 1, "shortest_Å": 2.58, "mean_Å": 2.58}, "W": {"count": 3, "shortest_Å": 2.83, "mean_Å": 3.11}}, "charge_e": 1.38, "volume_Å³": 12.9, "moment_μB": 0.0}, "jump_Å": 1.88, "neighbours_left_behind": 3, "other_atoms_that_moved_over_1_Å": [], "band": [[0.0, 0.0], [0.1, 0.17], [0.3, 0.44], [0.8, 0.72], [1.4, 0.96], [1.8, 1.02], [1.9, 0.93]], "moved_with_spin": false, "rise_in_the_cell's_pressure_from_start_to_top_GPa": -0.01, "estimated_change_at_a_relaxed_volume_eV": {"barrier": 0.0}}}], "run_times": ["r²SCAN relaxations and elastic bands in our DFT code, for a hop into a vacancy, 4 runs (111 atoms): 37 to 59 s each on one H200.", "searches for lower electronic states, and single points in r²SCAN, PBEsol and RPBE, in our DFT code, 6 runs (111 to 112 atoms): 36 to 115 s each on one H200.", "a search for paths on the learned potential PET-MAD-S 1.6, 4 runs (111 atoms): 537 to 698 s each on 4 vCPUs (AMD EPYC, Intel Xeon).", "r²SCAN relaxations and elastic bands in our DFT code, for a hop into a vacancy, 4 runs (111 atoms): 40 to 47 s each on one H100.", "searches for lower electronic states, and single points in r²SCAN, PBEsol and RPBE, in our DFT code, 11 runs (111 to 112 atoms): 33 to 101 s each on one H100.", "r²SCAN relaxations in our DFT code, of a guest on the host's site, 4 runs (112 atoms): 157 to 240 s each on 8 vCPUs (AMD EPYC 9755, Intel Xeon).", "r²SCAN relaxation of an element's crystal in our DFT code, 2 runs (1 to 2 atoms): 7 to 9 s each on 8 vCPUs (AMD EPYC).", "PBEsol relaxation of an element's crystal in our DFT code, 2 runs (1 to 2 atoms): 6 to 7 s each on 8 vCPUs (AMD EPYC).", "RPBE relaxation of an element's crystal in our DFT code, 2 runs (1 to 2 atoms): 7 to 8 s each on 8 vCPUs (AMD EPYC)."]}